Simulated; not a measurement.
{"formula": "MnHf4(PO4)6", "space_group": "R-3", "property": "Bader charges", "method": {"name": "r²SCAN+U (U = 1.7 eV on Mn), with Bader's analysis of the density", "program": "our DFT code", "known_error": "In our tests on over 100 crystals, our DFT code's and VASP's mean charges of an element differed by 0.01 e in the median, and by about 0.3 e at most, in perchlorates, where our DFT code's match a calculation with all the electrons."}, "notes": ["A Bader charge is not an oxidation state: in a salt it's usually smaller, and in an alloy it also counts how the atoms share the space.", "Our own script averages the atoms' charges, and gives any maximum of the density on a bond between two like atoms of a non-metal or metalloid to those atoms.", "The values leave out spin–orbit coupling.", "The remaining notes are on the crystal's structure and ground state.", "In our tests on oxides of divalent Mn or Ni, the gap in r²SCAN with a U was mostly too narrow, by up to 1.8 eV.", "r²SCAN+U can choose the wrong magnetic order, or give one to a crystal that really has none."], "caution": "The crystal's structure or ground state is in some doubt; see the notes after the results.", "structure": {"cell": {"a": 8.858, "c": 21.72}, "sites": [["Mn", "3a", 0, 0, 0], ["Hf", "6c", 0, 0, 0.1468], ["Hf", "6c", 0, 0, 0.3658], ["P", "18f", 0.0118, 0.295, 0.7462], ["O", "18f", 0.0157, 0.199, 0.8046], ["O", "18f", 0.0209, 0.2041, 0.4159], ["O", "18f", 0.0173, 0.1984, 0.6894], ["O", "18f", 0.0285, 0.8424, 0.9222]], "relaxed_in": "r²SCAN+U (U = 1.7 eV on Mn)", "starting_structure": "a guess, made by putting other elements into another crystal's structure, and relaxing or resizing it with learned potentials"}, "values": {"mean_charges_e": {"Mn": 1.63, "Hf": 2.85, "P": 3.92, "O": -1.52}, "mean_basin_volumes_Å3": {"Mn": 12.3, "Hf": 10.0, "P": 2.8, "O": 16.7}}, "ground_state": {"method": "r²SCAN+U", "program": "our DFT code", "energy_above_hull_meV_per_atom": 0, "magnetic_order": "ferromagnetic", "kind_of_order_is_decided_in_this_method": false}, "notes_on_the_results": {"notes": ["The basins leave out 5% of the cell, where the density is under 0.001 electrons per bohr³.", "The remaining notes are on the crystal's structure and ground state.", "The magnetic order is undecided, since the lowest states are too close to rank with confidence. The spins lie 8.9 Å or more apart and hardly couple, so they would be paramagnetic at all but the lowest temperatures.", "The gap depends on the order: in r²SCAN+U and on the same k-points, another state, with opposed spins and no net moment, has a gap that is 0.05 eV wider."]}, "run_times": {"this_property": ["Our DFT code, r²SCAN+U single point with Bader charges (35 atoms, 98 k-points, spin-polarised): 67 s on 16 vCPUs (AMD EPYC)."]}}